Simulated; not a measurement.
{"formula": "Mg6CdZnO8", "space_group": "P4/mmm", "property": "point defect", "of": {"defect": "O vacancy", "site": ["O", "2f", 0, 0.5, 0]}, "method": {"name": "r²SCAN supercell at one k-point, searched from several starting structures in PBEsol, corrected for its size, and set against HSE06's band edges", "program": "VASP 6.6.1, with our DFT code for the band edges and the permittivity, and pydefect 0.10.1 for the correction", "known_error": "Seven anion vacancies' levels were 0.6 eV from measured ones on average; formation energies were 0.5 eV off for Schottky and Frenkel pairs, nearly all in halides, and a like calculation of neutral oxygen vacancies was 0.8 eV off."}, "notes": ["The remaining notes are on the crystal's structure and ground state.", "The gap of an oxide of Zn, Cd, In or tetravalent Sn in r²SCAN is often half the real one."], "caution": "Some of these results are doubtful; see the notes after them.", "values": {"host_band_gap_eV": 2.96, "stable_charges": [2, 1, 0], "further_charges_may_be_stable": true, "transition_levels": [{"charges": "+2/+1", "above_valence_band_eV": 0.65, "below_conduction_band_eV": 2.31}, {"charges": "+1/0", "above_valence_band_eV": 0.89, "below_conduction_band_eV": 2.07}], "formation_energy_with_fermi_level_at_valence_band_top_eV": {"+2": 0.1, "+1": 0.75, "0": 1.64}, "formation_energy_with_fermi_level_in_mid_gap_eV": 1.64, "growth_for_these_energies": {"favours_the_defect": "most", "chemical_potentials_from_elements_at_0_K_eV": {"O": -2.51}, "in_equilibrium_with": ["the phases into which the crystal would decompose, in its place", "elemental Cd", "solid CdO from the Materials Project"]}, "opposite_growth": {"chemical_potentials_from_elements_at_0_K_eV": {"O": -1.1}, "in_equilibrium_with": ["the phases into which the crystal would decompose, in its place", "O₂ gas at 1000 K and 1 bar"], "adds_to_formation_energy_eV": 1.41}, "unpaired_electrons": {"+2": 0, "+1": 1, "0": 0}, "capture_of_a_carrier": {"charge_before": 1, "captures": "electron", "zero_phonon_line_eV": 2.07, "relaxation_energy_eV": 1.02, "mean_phonon_energy_meV": 47, "huang_rhys_factor": 21.6, "classical_barrier_to_nonradiative_capture_eV": 0.28, "emission_peak_if_radiative_eV": 1.06, "emission_width_at_300_K_eV": 0.61}}, "structure": {"cell": {"a": 4.32, "c": 8.57}, "sites": [["Mg", "1a", 0, 0, 0], ["Mg", "1b", 0, 0, 0.5], ["Mg", "4i", 0, 0.5, 0.2565], ["Cd", "1c", 0.5, 0.5, 0], ["Zn", "1d", 0.5, 0.5, 0.5], ["O", "2e", 0, 0.5, 0.5], ["O", "2f", 0, 0.5, 0], ["O", "2g", 0, 0, 0.25], ["O", "2h", 0.5, 0.5, 0.2651]], "relaxed_in": "r²SCAN", "starting_structure": "a calculated one from the Materials Project"}, "ground_state": {"method": "r²SCAN", "program": "our DFT code", "energy_above_hull_meV_per_atom": 79, "magnetic_order": "none"}, "notes_on_the_results": {"notes": ["Charges from +2 to 0 were calculated, in a supercell of 80 atoms whose images lie 9.6 Å apart. There, at one mean-value k-point, away from Γ, VASP relaxed eight defect structures with PBEsol, and then, with r²SCAN, the best at each charge that the defect held. A relaxation stops, often at its first step in the second functional, once it is predicted to gain under 4 meV more in the first or 8 meV in the second, and that gain is counted. One that runs out of steps may have up to 50 meV left. The size correction (after Kumagai and Oba) uses a static permittivity of 12.9 to 15.3 by axis. Of three sites it is on the one that is lowest at a charge of +2, by 0.33 and 0.39 eV in PBEsol. Its other charges were started only there, and on another site its levels may differ. Of the four sites that O has, only three were calculated.", "Aligned by the mean electrostatic potential, HSE06's valence-band top lies 0.78 eV below r²SCAN's, and its conduction-band bottom 0.14 eV above r²SCAN's, whose gap is 2.04 eV with the supercell's settings. Unless it is said below, a deep level stays put while those edges move, so its depth changes by that edge's shift.", "At a charge of +2, its 4 nearest Mg (at first 2.16 to 2.20 Å away) move about 0.25 Å outwards, and its 2 nearest Cd (at first 2.16 Å away) move about 0.15 Å inwards. At a charge of +1, with one unpaired electron and 51% of the atoms' spin on two Cd and four O, its 4 nearest Mg (at first 2.16 to 2.20 Å away) move about 0.15 Å outwards, and its 2 nearest Cd (at first 2.16 Å away) move about 0.3 Å inwards. At a charge of 0, its 4 nearest Mg (at first 2.16 to 2.20 Å away) move about 0.2 Å outwards, and its 2 nearest Cd (at first 2.16 Å away) move about 0.6 Å inwards.", "These energies put the crystal 79 meV per atom above its competing phases of other formulas, so it is taken as level with them, which narrows the chemical potentials' range or fixes them.", "At a charge of +1 the defect can capture an electron from the conduction-band bottom, which frees 2.07 eV. The atoms then move, by 4.5 amu^½ Å in mass-weighted distance, and give 1.02 eV to phonons, so the emission peaks at 1.06 eV. Of that relaxation, 0.42 eV is the correction for the cell's size, mostly for the ions' polarisation beyond it. The motion and its forces are only those within the cell. By the forces that set off that motion, the phonons' mean energy is 47 meV, and so the Huang–Rhys factor is 22. That makes the band 0.51 eV wide at half its height in the cold, and 0.61 eV at 300 K. The two states' parabolas cross 0.28 eV up, which is the classical barrier to capture without light. Any error in HSE06's gap passes into these energies. Stiff modes rule the phonons' mean energy, so the Huang–Rhys factor is a lower bound. In our tests in GaN, this method's emission peaks were 0.15 to 0.9 eV too low.", "No run was made at a negative charge, since the search stops where PBEsol shows no level of the defect's own for more electrons, so such a state isn't ruled out.", "O₂ is taken as no richer than at 1000 K and 1 bar, and all else is at 0 K. No growth is in equilibrium with so unstable a crystal. Its own atoms' chemical potentials are on average 0.08 eV higher than those that are used, and one element's may be many times that, which would shift the formation energies, but not the levels.", "The level (+2/+1) lies inside r²SCAN's own valence band, and would leave the gap if it moved with that edge to HSE06's. HSE06 often makes so wide a gap too narrow, by a few tenths of an eV or, in the widest, by over 2 eV, so levels may lie further from one edge or both than is given, and one just inside the true gap may be missed. The edges' error also passes into the formation energies of charged states, and of those with a shallow or localised carrier.", "Another form of this crystal is 1 meV per atom lower, so this one may be unstable to a distortion that this supercell can't hold."]}, "run_times": {"this_property": ["Our DFT code, r²SCAN single point (16 atoms, 64 k-points): 8 s on 4 vCPUs (Intel Xeon).", "Our DFT code, HSE06 single point (16 atoms, 64 k-points): 21 s on 16 vCPUs (Intel Xeon).", "Our DFT code, r²SCAN single point with band energies (16 atoms, 128 k-points, bands at 4 k-points): 10 s on 4 vCPUs (Intel Xeon).", "Our DFT code, r²SCAN DFPT Γ-point phonons, permittivity and Born charges with their ground state (16 atoms, 64 k-points, further k-points of its own for the field's response): 37 s on 16 vCPUs (AMD EPYC).", "pydefect, finite-size charge corrections, 9 runs: 2 to 3 s each on 4 vCPUs (AMD EPYC), summing to 21 s.", "Its runs, timed or not, include those on the perfect crystal, and any on an element, but not those behind its hull of competing phases."]}}